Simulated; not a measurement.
{"formula": "GeSiS4", "space_group": "I-4", "property": "point defect", "of": {"defect": "interstitial S"}, "method": {"name": "r²SCAN supercell at one k-point, searched from several starting structures in PBEsol, corrected for its size, and set against HSE06's band edges", "program": "VASP 6.6.1, with our DFT code for the band edges and the permittivity, and pydefect 0.10.1 for the correction", "known_error": "This sort of defect wasn't checked systematically, but donors' levels deeper than 0.1 eV were 0.4 eV from measured ones on average, and anion vacancies' 0.6 eV; formation energies were 0.5 eV off for Schottky and Frenkel pairs, nearly all in halides, and a like calculation of neutral oxygen vacancies was 0.8 eV off."}, "notes": ["Charges from +4 to −2 were calculated, in a supercell of 48 atoms whose images lie 11.2 Å apart. There, at one mean-value k-point, away from Γ, VASP relaxed 23 defect structures with PBEsol, and then, with r²SCAN, the best at each charge that the defect held. A relaxation stops, often at its first step in the second functional, once it is predicted to gain under 4 meV more in the first or 8 meV in the second, and that gain is counted. One that runs out of steps may have up to 50 meV left. The size correction (after Kumagai and Oba) uses a static permittivity of 7.2 to 8.6 by axis.", "Each charge's spin was chosen in PBEsol, at a k-point that splits degenerate levels, so a higher one may be the true one. Only its likeliest places were calculated, so a lower one may have been missed. Only the nearest neighbours are listed, so longer bonds may be left out.", "The remaining notes are on the crystal's structure and ground state.", "The gap in r²SCAN is typically 20 to 30% too narrow, by our tests."], "caution": "Some of these results are doubtful; see the notes after them.", "values": {"stable_charges": null, "transition_levels": null, "formation_energy_with_fermi_level_at_valence_band_top_eV": null, "formation_energy_with_fermi_level_in_mid_gap_eV": null}, "structure": {"cell": {"a": 5.616, "c": 8.853}, "sites": [["Ge", "2a", 0, 0, 0], ["Si", "2c", 0, 0.5, 0.25], ["S", "8g", 0.223, 0.2591, 0.1288]], "relaxed_in": "r²SCAN", "starting_structure": "a calculated one from the Alexandria database"}, "ground_state": {"method": "r²SCAN", "program": "our DFT code", "energy_above_hull_meV_per_atom": 9, "magnetic_order": "none"}, "notes_on_the_results": {"notes": ["The band edges are HSE06's, by our DFT code, 3.6 eV apart. Aligned by the mean electrostatic potential, HSE06's valence-band top lies 0.46 eV below r²SCAN's, and its conduction-band bottom 0.30 eV above r²SCAN's, whose gap is 2.82 eV with the supercell's settings. Unless it is said below, a deep level stays put while those edges move, so its depth changes by that edge's shift.", "The defect's levels aren't settled, since at a charge of −2 the whole cell rearranged. Started from the same rearrangement, the perfect supercell gains nothing that matters in PBEsol, so the rearrangement is the defect's own, and reaches too far for this cell.", "The study goes on without counting those runs of the defect, so none of the numbers below is settled. As the Fermi level rises through the gap, the defect's charge goes from +2 to +1, then 0, then −1. (+2/+1) lies 0.62 eV above the valence-band top and 2.96 eV below the conduction-band bottom. (+1/0) lies 0.70 eV above the valence-band top and 2.88 eV below the conduction-band bottom. (0/−1) lies 3.24 eV above the valence-band top and 0.34 eV below the conduction-band bottom.", "At a charge of −1, with one unpaired electron and 77% of the atoms' spin on one Ge and three S, it has 1 S at 2.08 Å and 1 Si at 2.14 Å, and one S atom has moved 1.1 Å away from it. At a charge of 0, it has 1 S at 2.05 Å and 1 Si at 2.14 Å, and one S atom has moved 1.1 Å away from it. At a charge of +1, with one unpaired electron and 55% of the atoms' spin on two S, it has 1 S at 2.00 Å and 1 Si at 2.20 Å, and one S atom has moved 1.1 Å away from it. At a charge of +2, it has 2 S at 2.06 to 2.12 Å.", "Formation energy, not settled: 1.17 eV with the Fermi level in mid-gap (−0.15 eV at the valence-band top and 0.83 eV at the conduction-band bottom), under the conditions of growth that favour the defect most, with a chemical potential, counted from the element at 0 K, of 0.00 eV for S, in equilibrium with elemental S. Under the conditions that favour it least, it costs 0.60 eV more. Where the energy is below zero, the defect would form until it had moved the Fermi level. These energies put the crystal 9 meV per atom above its competing phases of other formulas, which is within the functional's error, so it is taken as level with them, which narrows the chemical potentials' range or fixes them.", "At a charge of +1 the defect can capture an electron from the conduction-band bottom, which frees 2.88 eV. Its luminescence isn't settled, since its levels aren't, so these numbers are only for information. The atoms then move, by 3.8 amu^½ Å in mass-weighted distance, and give 0.48 eV to phonons, so the emission peaks at 2.41 eV. Of that relaxation, 0.10 eV is the correction for the cell's size, mostly for the ions' polarisation beyond it. The motion and its forces are only those within the cell. By the forces that set off that motion, the phonons' mean energy is 33 meV, and so the Huang–Rhys factor is 15. That makes the band 0.29 eV wide at half its height in the cold, and 0.39 eV at 300 K. The two states' parabolas cross 3.0 eV up, which is the classical barrier to capture without light. Any error in HSE06's gap passes into these energies.", "At a charge of −2 at least one starting structure didn't settle, or rearranged the whole cell, and is left out.", "These further numbers aren't settled. Another state at a charge of −2 isn't counted, since the whole cell rearranged. If it is counted, then by r²SCAN's own states, at +4, +3, +2, +1, 0, −1 and −2, the uncounted state at a charge of −2 misses being stable by 0.30 eV."]}, "run_times": {"this_property": ["Our DFT code, r²SCAN single point (6 atoms, 4×4×4 k-mesh): 13 s on 4 vCPUs (AMD EPYC 7571).", "Our DFT code, HSE06 single point with band energies (6 atoms, 4×4×4 k-mesh, bands at 2 k-points): 17 s on 16 vCPUs (AMD EPYC).", "Our DFT code, r²SCAN single point with band energies (6 atoms, 5×5×5 k-mesh, bands at 4 k-points): 7 s on 4 vCPUs (AMD EPYC).", "Our DFT code, r²SCAN DFPT Γ-point phonons, permittivity and Born charges with their ground state (6 atoms, 4×4×4 k-mesh, further k-points of its own for the field's response): 29 s on 4 vCPUs (Intel Xeon Platinum 8488C).", "pydefect, finite-size charge corrections, 33 runs: 1 to 3 s each on 4 vCPUs, summing to 69 s.", "Its runs, timed or not, include those on the perfect crystal, and any on an element, but not those behind its hull of competing phases."]}}